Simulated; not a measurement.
{"formula": "VPt2", "space_group": "Immm", "property": "relaxed structure and formation energy", "method": {"name": "r²SCAN", "program": "our DFT code", "known_error": "On magnetic metals in our tests, it missed measured formation enthalpies by 0.08 eV per atom and volumes by 2% on average."}, "notes": ["A learned potential took the relaxation's first steps, and DFT finished it. No distortion of lower symmetry was looked for, except any that an order of spins or orbitals brings, so the crystal may be unstable against one.", "The values with spin–orbit coupling rest on a further run, with no atom moved and the spins started along c. All the others leave it out. In our tests on six compounds, our DFT code and VASP differed by 0.01 eV per atom on average in the coupling's effect on the formation energy.", "The hull is built from a list of measured and predicted phases of these elements, in the same method. Most of those were relaxed by a learned potential and then loosely by DFT, which in a few left the potential's cell as it was.", "In our tests the cohesive energies of 22 transition metals missed by 0.4 eV per atom on average, and a compound carries its elements' errors in proportion.", "The states at the Fermi level are averaged over about 0.1 eV.", "The formation energy is relative to bcc V and fcc Pt."], "caution": "Some of these results are doubtful; see the notes after them.", "structure": {"cell": {"a": 2.728, "b": 3.827, "c": 8.36}, "sites": [["V", "2a", 0, 0, 0], ["Pt", "4i", 0, 0, 0.3382]], "relaxed_in": "r²SCAN", "before_relaxation": {"source": "a measured one from the Crystallography Open Database", "space_group": "Immm", "cell": {"a": 2.73, "b": 3.8, "c": 8.323}, "sites": [["V", "2a", 0, 0, 0], ["Pt", "4i", 0, 0, 0.341]]}}, "values": {"formation_energy_eV_per_atom": -0.615, "energy_above_hull_meV_per_atom": 0, "cohesive_energy_eV_per_atom": 5.96, "band_gap_eV": 0.0, "states_at_fermi_level_per_eV_per_atom": 0.55, "unenhanced_sommerfeld_coefficient_mJ_per_K2_per_mol_of_atoms": 1.29, "density_g_per_cm3": 16.79, "volume_Å3_per_atom": 14.55, "magnetic_order": "antiferromagnetic", "kind_of_order_is_decided_in_this_method": true, "net_moment_μB_per_formula_unit": 0.0, "formation_energy_with_spin_orbit_eV_per_atom": -0.598, "band_gap_with_spin_orbit_eV": 0.0, "states_at_fermi_level_with_spin_orbit_per_eV_per_atom": 0.52, "dimensions_of_bonding": 3, "is_polar": false, "nearest_neighbours_Å": {"Pt–Pt": 2.7, "V–Pt": 2.71}, "neighbours": {"V": "10 Pt (8 at 2.71 and 2 at 2.83 Å) and 2 V at 2.73 Å [cuboctahedron]", "Pt": "7 Pt (1 at 2.70, 2 at 2.73 and 4 at 2.77 Å) and 5 V (4 at 2.71 and 1 at 2.83 Å) [cuboctahedron]"}, "lowest_mixture_of_other_formulas": [{"formula": "VPt3", "space_group": "Pm-3m", "share_of_atoms": 0.667, "formation_energy_eV_per_atom": -0.524, "structure_is_from": "the Materials Project"}, {"formula": "VPt", "space_group": "Pmma", "share_of_atoms": 0.333, "formation_energy_eV_per_atom": -0.678, "structure_is_from": "the Materials Project"}], "energy_above_that_mixture_meV_per_atom": -40}, "measured": ["Measured at an unlisted temperature: a = 2.730 Å, b = 3.800 Å and c = 8.323 Å (Giessen and Grant, Journal of the Less-Common Metals 8, 114, 1965; COD 1538092). The relaxed volume is 1.1% larger. In the measured cell, the relaxed fractional coordinates put every atom within 0.03 Å of its measured place.", "Measured: formation enthalpy -111.6 kJ/mol (direct synthesis calorimetry at 1473 K).", "Measured: formation enthalpy -111.6 kJ/mol, or -0.3856 eV/atom (direct synthesis calorimetry at 1473 K).", "Measured: volume 14.39 Å³/atom (diffraction)."], "notes_on_the_results": {"notes": ["Learned potentials relaxed some other structures of this formula and put them higher, and DFT didn't calculate them. The nearest is in space group I4/mmm, and is estimated to lie about 95 meV per atom higher.", "The relaxed crystal is itself among the listed phases, one from the Materials Project, and the Materials Project or the COD lists a sample in its space group.", "Only some starts reach its moments, and DFT often gives such a metal moments that the real one lacks, so this one's may not be real."]}, "run_times": {"relaxation_and_ground_state": ["Our DFT code, r²SCAN single point, 12 runs: from 6 s (3 atoms, 1,024 k-points, light settings) to 3.8 min (6 atoms, 480 k-points, spin-polarised, light settings) on 4 vCPUs, summing to 12 min.", "Our DFT code, r²SCAN single point (6 atoms, 972 k-points, spin-polarised): 47 s on 16 vCPUs (AMD EPYC).", "Our DFT code, r²SCAN relaxation, 2 runs (3 atoms, 960 k-points, spin-polarised, 6 steps): 1.9 to 2.4 min each on 4 vCPUs (Intel Xeon).", "Our DFT code, r²SCAN relaxation, 6 runs: from 72 s (3 atoms, 4,608 k-points, 8 steps) to 6.5 min (3 atoms, 4,608 k-points, spin-polarised, 8 steps) on 16 vCPUs, summing to 18 min.", "Our DFT code, r²SCAN relaxation, with its SCF unconverged, 2 runs (6 atoms, 432 k-points, spin-polarised): 61 to 62 s each on 16 vCPUs (AMD EPYC).", "Our DFT code, r²SCAN single point with band energies (6 atoms, 972 k-points, bands at 654 k-points, spin-polarised): 66 s on 16 vCPUs (AMD EPYC).", "Our DFT code, r²SCAN single point with density of states (6 atoms, 6×6×6 k-mesh, 12×12×12 k-mesh for the density of states, spin-polarised): 20 s on 16 vCPUs (AMD EPYC).", "Our DFT code, r²SCAN+SOC single point with density of states (6 atoms, 6×6×6 k-mesh, 12×12×12 k-mesh for the density of states): 2.1 min on 16 vCPUs (Intel Xeon).", "Together these used 7.5 vCPU-hours."]}}